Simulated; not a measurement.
{"formula": "LaInS3", "space_group": "Pnma", "property": "band gap under pressure", "method": {"name": "r²SCAN, from cells of slightly less and more volume with the shape and atoms relaxed, at 0 K", "program": "dft", "known_error": "In our tests of r²SCAN on nine mostly stiff crystals without moments, the gap's dE/d ln V was on average 1.0 eV from the measured one and its dE/dP 7 meV per GPa, though a soft crystal's error per GPa can be many times that."}, "notes": ["The remaining notes are on the crystal's structure and ground state.", "The gap in r²SCAN is typically 20 to 30% too narrow, by our tests."], "caution": "Some of these results are doubtful; see the notes after them.", "values": {"gap_slope_with_pressure_meV_per_GPa": 2.7, "gap_slope_with_log_volume_eV": -0.21, "least_direct_gap_slope_with_log_volume_eV": -0.62, "hydrostatic_bulk_modulus_GPa": 78.9}, "structure": {"cell": {"a": 8.061, "b": 4.034, "c": 13.656}, "sites": [["La", "4c", 0.0942, 0.25, 0.1692], ["In", "4c", 0.3387, 0.25, 0.9414], ["S", "4c", 0.1824, 0.25, 0.783], ["S", "4c", 0.3491, 0.25, 0.5118], ["S", "4c", 0.4756, 0.25, 0.1151]], "relaxed_in": "r²SCAN", "starting_structure": "a calculated one from the Open Quantum Materials Database"}, "ground_state": {"method": "r²SCAN", "program": "dft", "energy_above_hull_meV_per_atom": 20, "band_gap_eV": 1.34, "magnetic_order": "none"}, "notes_on_the_results": {"notes": ["With 2% less and more volume (steps of 0.02 in ln V), and the shape and atoms relaxed, the pressure changes by +1.66 and −1.50 GPa, which is a bulk modulus of 78.9 GPa. Each 1% of volume changes a by 0.44%, b by 0.31% and c by 0.25%.", "The r²SCAN gap changes by +5 meV when squeezed and by −4 meV when stretched, so dE/d ln V is −0.21 eV and dE/dP is 2.7 meV per GPa.", "The least direct gap changes by +12 meV when squeezed and by −12 meV when stretched, so its dE/d ln V is −0.62 eV and its dE/dP is 7.8 meV per GPa.", "A slope of under 1 eV in the volume is within the method's error, so even its sign is unsure."]}, "run_times": {"this_property": ["r²SCAN relaxation in a fixed cell, 8 runs (20 atoms, 84 k-points): from 18 s (3 steps) to 33 s (5 steps) on 16 vCPUs (AMD EPYC), summing to 3.2 min.", "r²SCAN single point with band energies, 3 runs (20 atoms, 24 k-points, bands at 29 k-points): 10 to 14 s each on 16 vCPUs (AMD EPYC), summing to 35 s.", "Together these used 60 vCPU-minutes."]}}